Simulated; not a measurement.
{"formula": "Rb3Y2ScTe6", "space_group": "C2/m", "property": "band gap", "method": {"name": "HSE06, without phonons or spin–orbit coupling, but for the values that name the coupling", "program": "dft", "known_error": "In our tests on 150 semiconductors to which it gave 1 to 4 eV, HSE06 missed the measured gap by 0.3 eV on average, and was up to about 1 eV too narrow in ionic ones."}, "notes": ["The change that spin–orbit coupling makes to the gap is from HSE06 made self-consistent with it.", "In our tests on 16 gaps under 4 eV, HSE06 with the coupling was 0.2 eV narrower than measured on average, and it can be 1 eV narrower in an ionic crystal.", "Coordinates of k are in the reciprocal axes of the conventional cell."], "structure": {"cell": {"a": 7.671, "b": 13.286, "c": 8.799, "beta": 106.91}, "sites": [["Rb", "2a", 0, 0, 0], ["Rb", "4g", 0, 0.3294, 0], ["Y", "4h", 0, 0.1662, 0.5], ["Sc", "2d", 0, 0.5, 0.5], ["Te", "4i", 0.2446, 0, 0.6996], ["Te", "8j", 0.2269, 0.3389, 0.6978]], "relaxed_in": "r²SCAN+rVV10", "starting_structure": "a calculated one from the Alexandria database"}, "values": {"band_gap_eV": 1.86, "gap_type": "indirect", "valence_top_at": "Γ", "conduction_bottom_at": "zone-boundary point k = (0, 1, 0)", "least_direct_gap_eV": 2.58, "least_direct_gap_at": "Γ", "band_gap_with_spin_orbit_eV": 1.55, "least_direct_gap_with_spin_orbit_eV": 2.26}, "ground_state": {"method": "r²SCAN+rVV10", "program": "dft", "energy_above_hull_meV_per_atom": 5, "band_gap_eV": 1.43, "band_gap_with_spin_orbit_eV": 1.15, "magnetic_order": "none"}, "run_times": {"this_property": ["HSE06 single point with band energies (12 atoms, 36 k-points, bands at 3 k-points): 24 s on 32 vCPUs (Intel Xeon).", "HSE06 single point (12 atoms, 12 k-points): 7 s on 16 vCPUs (AMD EPYC).", "HSE06+SOC single point (12 atoms, 12 k-points): 87 s on 16 vCPUs (Intel Xeon).", "Together these used 38 vCPU-minutes."]}}